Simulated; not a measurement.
{"formula": "Ca2NiGa3", "space_group": "Cm", "property": "optical response and colour of a metal", "method": {"name": "r²SCAN", "program": "dft", "known_error": "In our tests on 21 metals, its reflectance near 633 nm missed the measured one by 4 percentage points in the median, but by 19 to 28 in copper, TiN and AuAl₂, and in an earlier test by 38 in VN."}, "notes": ["The spectrum is that of independent particles, without local fields or spin–orbit coupling. The free electrons' damping isn't calculated, but taken as 0.1 eV. The transitions between bands are smeared by 0.1 eV, and their lifetimes, which would smooth peaks and dips, are left out.", "A reflectance is a flat surface's at normal incidence, and the colour is that of its mirror reflection in daylight. They and ε are means over polarisations. The film is free-standing and has that mean ε, and the sunlight is AM1.5G. The sphere is far smaller than the wavelength, and a value for a range is a mean over photon energy.", "The lowest plasmon is taken as the first energy at which ε₁ rises through zero with an ε₂ under 2, or under 5 if that zero is sharp. The strongest peak of energy loss can lie far higher. Over 8 eV ε₁ often grazes zero, so the plasmon can be many eV wide, and another zero could have counted. Its energy hasn't been tested against measurement."], "values": {"unscreened_plasma_energy_of_free_electrons_eV": 3.78, "least_unscreened_plasma_energy_over_polarisations_eV": 2.74, "polarisation_of_plasmon_and_onset": "in the direction in which the crystal conducts best", "lowest_plasmon_eV": 13.04, "interband_onset_eV": null, "reflectance_percent": {"450 nm": 54, "550 nm": 57, "633 nm": 55, "650 nm": 55}, "permittivity_at_633_nm": {"ε1": -0.72, "ε2": 21}, "interband_ε2": {"0.5 eV": 64, "0.75 eV": 44, "1 eV": 37, "1.25 eV": 18, "1.5 eV": 21, "2 eV": 20, "3 eV": 12, "5 eV": 5.6}, "plasmonic_quality_−ε1/ε2_at_633_nm": 0.03, "colour_CIELAB": {"L*": 80, "a*": -1, "b*": 2, "C*": 3}, "sunlight_absorbed_by_an_opaque_piece_percent": 42, "daylight_through_a_10_nm_film_percent": 23, "width_of_hyperbolic_range_eV": 0.0, "absorption_of_a_small_sphere_in_water_um2_per_um3": {"400 to 700 nm": 17, "700 to 1350 nm": 5.9}, "mean_interband_ε2_from_800_to_2500_nm": 34}, "structure": {"cell": {"a": 10.449, "b": 4.312, "c": 7.173, "beta": 132.58}, "sites": [["Ca", "2a", 0, 0, 0], ["Ca", "2a", 0.1097, 0, 0.5977], ["Ni", "2a", 0.3914, 0, 0.5699], ["Ga", "2a", 0.3817, 0, 0.2074], ["Ga", "2a", 0.6934, 0, 0.9846], ["Ga", "2a", 0.7388, 0, 0.4141]], "relaxed_in": "r²SCAN", "starting_structure": "a calculated one from the Alexandria database"}, "ground_state": {"method": "r²SCAN", "program": "dft", "energy_above_hull_meV_per_atom": 41, "magnetic_order": "none"}, "notes_on_the_results": {"notes": ["The free electrons' plasma energy is 3.78 eV (4.3 along b, 4.1 nearly perpendicular to the bc plane and 2.7 at 5° from c). The plasmon is given for light polarised in the direction in which the crystal conducts best. That polarisation's ε₁ first rises through zero at 1.49 eV, but with an ε₂ of 17 that is too damped to count as a plasmon. The lowest zero that is sharp, or has little loss, is the plasmon at 13.04 eV.", "Up to 8 eV, the mean ε₂ of the transitions between bands has a local peak of 63 at 0.5 eV. For light polarised in the direction in which the crystal conducts best, the ε₂ of the transitions between bands is already over 1 at 0.3 eV, the lowest energy that is looked at, so no onset is given. A clear window, in which it stays under 1 just above the plasmon, is looked for only where the plasmon lies under 5 eV.", "At 633 nm, by axis, ε is −2.5 + 20i along b, −2.3 + 20i at 11° from c and 2.6 + 23i at 32° from a.", "The absorption of a small sphere of it in water has no strong, clear peak between 0.5 and 5 eV, but rises to 90 μm² per μm³ by 5 eV. The sphere's plasmon needs ε₁ near −3.5 and a small ε₂.", "From 0.78 eV to 2.19 eV, ε₁ is negative for one polarisation and positive for another, and that is the widest of several such stretches. But to count as hyperbolic it has to be larger in size than ε₂ in both, and no such range is 0.05 eV wide. Within that stretch it comes nearest at 1.32 eV, where ε is −11 + 15i at 62° from a and 15 + 21i at 20° from c."]}, "run_times": {"this_property": ["r²SCAN single point with independent-particle optics (6 atoms, 480 k-points, 240-point k-mesh for the optics, 90 bands, k·p interpolation between the k-points): 2.2 min on 4 vCPUs (AMD EPYC)."]}}